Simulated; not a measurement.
{"formula": "TiO2", "space_group": "P4_2/mnm", "property": "point defect", "of": {"defect": "interstitial Zn"}, "method": {"name": "HSE06 supercell at one k-point, with the atoms relaxed from where r²SCAN left them after a search in PBEsol, and corrected for its size, with r²SCAN's changes of energy in a larger supercell of 192 atoms", "program": "VASP 6.6.1, with our DFT code for the band gap and the permittivities, and pydefect 0.10.1 for the correction", "known_error": "This sort of defect wasn't checked systematically, but donors' levels deeper than 0.1 eV were 0.3 eV from measured ones on average, and anion vacancies' 0.5 eV; those tests had no larger supercell and no relaxation in the hybrid. This method failed a later check on impurities of many sorts, though it would have passed without the cases in Ge. It missed 11 of 52 measured levels, and we allowed at most a fifth. With each missed one put at a band edge, it was off by 17% of the gap on average, and a guess of mid-gap by 24%. That leaves out 54 more, which it hadn't settled or hadn't been run for. Of the 33 in hosts other than Ge it missed 2, and was off by 9%, against that guess's 24%."}, "notes": ["Each charge's spin was chosen at a k-point that splits degenerate levels, and in PBEsol unless another came close there, so a higher one may be the true one. Only its likeliest places were calculated, so a lower one may have been missed. Only the nearest neighbours are listed, so longer bonds may be left out.", "In such a compound of Ti, HSE06's gap may be too wide as well as too narrow, and the levels' depths err with it.", "The remaining notes are on the crystal's structure and ground state.", "A real form can lie above another if it is made at high pressure or temperature. DFT can also misrank two forms, as r²SCAN puts rutile above anatase, and hcp Co above bcc.", "The gap in r²SCAN is typically 20 to 30% too narrow, by our tests."], "caution": "Some of these results are doubtful; see the notes after them.", "structure": {"cell": {"a": 4.597, "c": 2.954}, "sites": [["Ti", "2a", 0, 0, 0], ["O", "4f", 0.3046, 0.3046, 0]], "relaxed_in": "r²SCAN", "starting_structure": "a measured one from the Crystallography Open Database"}, "values": {"host_band_gap_eV": 3.4, "stable_charges": [2, 1, 0], "further_charges_may_be_stable": true, "transition_levels": [{"charges": "+2/+1", "above_valence_band_eV": 3.22, "below_conduction_band_eV": 0.18}, {"charges": "+1/0", "above_valence_band_eV": null, "below_conduction_band_eV": null}], "capture_of_a_carrier": {"charge_before": 1, "captures": "hole", "zero_phonon_line_eV": 3.22, "relaxation_energy_eV": 0.86, "mean_phonon_energy_meV": 82, "huang_rhys_factor": 10.4, "classical_barrier_to_nonradiative_capture_eV": 1.63, "emission_peak_if_radiative_eV": 2.36, "emission_width_at_300_K_eV": 0.65}}, "ground_state": {"method": "r²SCAN", "program": "our DFT code", "energy_above_hull_meV_per_atom": 14, "magnetic_order": "none"}, "notes_on_the_results": {"notes": ["Charges from +2 to 0 were calculated, in a supercell of 78 atoms whose images lie 9.7 Å apart. There, at one mean-value k-point, away from Γ, VASP relaxed eight defect structures with PBEsol, and then, with r²SCAN, the best at each charge that the defect held. A relaxation stops, often at its first step in the second functional, once it is predicted to gain under 4 meV more in the first or 8 meV in the second, and that gain is counted. One that runs out of steps may have up to 50 meV left. The size correction (after Kumagai and Oba) uses a static permittivity of over 200.", "VASP then relaxed the perfect cell and two of the defect's structures in HSE06, on the same lattice. The perfect cell's atoms moved by up to 0.01 Å, which gained 0.03 eV, and the defect's structures were given the same moves beforehand. The valence-band top is the perfect cell's highest level, moved by r²SCAN's step from its k-point to the true top. The gap of 3.40 eV is HSE06's by our DFT code on r²SCAN's structure, plus the 0.02 eV by which relaxing widened it at the cell's k-point.", "With r²SCAN, VASP also relaxed the states that are stable or nearly so in a larger supercell, of 192 atoms whose images lie 13.0 Å apart, and corrected them likewise. That changed their energies by +0.01 eV at +2 and −0.01 eV at +1. HSE06 wasn't run in that cell, and its energies at those charges are given the same changes.", "As the Fermi level rises through the gap, the defect's charge goes from +2 to +1, then 0. (+2/+1) lies 3.22 eV above the valence-band top and 0.18 eV below the conduction-band bottom. (+1/0) isn't settled: at a charge of 0, a further electron may well be held like the one before it, but this method can't show by how much. It isn't known whether the defect can turn negative.", "Counting from the valence-band top, the study from r²SCAN's energies, in HSE06's gap of 3.38 eV on r²SCAN's structure, has (+2/+1) at 3.24 eV; (+1/0) not settled. That study's energy at a charge of +1 isn't plain r²SCAN's, whose self-interaction tends to spread a carrier. The trapped electron's energy is taken from its orbital, as calculated in the same structure without that carrier.", "At a charge of +2, it has 6 O at 1.88 to 2.15 Å. At a charge of +1, with one unpaired electron and 74% of the atoms' spin on one Ti, it has 6 O at 1.88 to 2.16 Å.", "The defect's own relaxation in HSE06 gained 0.04 eV at +2 and 0.09 eV at +1.", "At a charge of +1 the defect can capture a hole from the valence-band top, which frees 3.22 eV. The atoms then move, by 1.3 amu^½ Å in mass-weighted distance, and give 0.86 eV to phonons, so the emission peaks at 2.36 eV. Of that relaxation, 0.27 eV is the correction for the cell's size, mostly for the ions' polarisation beyond it. The motion and its forces are only those within the cell. By the forces that set off that motion, the phonons' mean energy is 82 meV, and so the Huang–Rhys factor is 10. That makes the band 0.63 eV wide at half its height in the cold, and 0.65 eV at 300 K. The two states' parabolas cross 1.6 eV up, which is the classical barrier to capture without light. Any error in HSE06's gap passes into these energies. Stiff modes rule the phonons' mean energy, so the Huang–Rhys factor is a lower bound. In our one test, HSE06 put the emission of C in GaN 0.6 eV too low.", "The functionals r²SCAN and HSE06 agree that this defect can turn positive (a donor level), and that it is stable at a charge of +2, +1 and 0. A level counts here however deep it is, and needn't dope the crystal. Further charges may be stable in each. The one level that can be compared is (+2/+1): r²SCAN and HSE06 put it 96% and 95% of the way up their gaps, and differ by 1% of the gap. Levels that aren't settled in r²SCAN or HSE06 are left out of this comparison, and the functionals may differ more on those. These results aren't independent: the hybrid starts from r²SCAN's structures and spins and tries no other charge, and r²SCAN takes HSE06's band edges. The defect wasn't calculated in DD-RSH-CAM.", "The remaining notes are on the crystal's structure and ground state.", "The crystal lies 14 meV per atom above another structure of this formula, a measured one (COD 7206075) in space group I4_1/amd."]}, "run_times": {"this_property": ["Our DFT code, r²SCAN single point (6 atoms, 144 k-points): 5 s on 4 vCPUs (AMD EPYC).", "Our DFT code, HSE06 single point with band energies (6 atoms, 200 k-points, bands at 3 k-points): 17 s on 16 vCPUs (AMD EPYC).", "Our DFT code, r²SCAN single point with band energies (6 atoms, 490 k-points, bands at 4 k-points): 9 s on 4 vCPUs (Intel Xeon).", "Our DFT code, r²SCAN DFPT Γ-point phonons, permittivity and Born charges with their ground state (6 atoms, 216 k-points, further k-points of its own for the field's response): 23 s on 4 vCPUs (AMD EPYC).", "Our DFT code, r²SCAN DFPT Γ-point phonons with their ground state (6 atoms, 882 k-points): 14 s on 16 vCPUs (AMD EPYC).", "pydefect, finite-size charge corrections, 18 runs: 1 to 4 s each on 4 vCPUs (AMD EPYC), summing to 45 s.", "Its runs, timed or not, include those on the perfect crystal, and the semilocal search for the defect's structures."]}}